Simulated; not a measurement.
{"material": "amorphous SiO₂/largely crystalline HfO₂ with an oxide layer of 75% V and 25% Be", "family": "dipole layers between amorphous silica and largely crystalline hafnia", "design": {"dopant": "Be", "codopant": "V", "share": 75}, "added_cations_1e14_per_cm2": {"Be": 1.81, "V": 5.44}, "method": "Learned potentials made this structure. NEP89 quenched the two films, and PET-MAD relaxed them, and then, with every mass set to 25 u, melted the middle of the stack at 5000 K, held it at 3200 K for 4.5 ps, cooled it to 1400 K in 9 ps and then to 100 K, and relaxed it. r²SCAN at 500 eV (PAW, Γ point, dipole correction) then relaxed it for up to 12 steps, towards 0.12 eV/Å. Atoms tagged 0 stayed where the potentials put them, and those tagged 2 moved as one body. The undoped stacks' and crystalline oxides' values were calculated beforehand in the DFT code, with the same PAW files. A threshold shift is the vacuum step of a blank, which is the same stack with a layer of HfO₂, less this stack's.", "check_against_measurements": "This method missed its check: for six elements, differences between mean shifts were 0.32 V off, where 0.25 was allowed and predicting no change gives 0.44. That supports a large change's direction, and not its size. The other quantities are unchecked. No measured shift was compared for Be. No measured shift was compared for V.", "limits": "There is no silicon channel, gate metal or fixed charge, and the layer was put at the interface by hand. The potentials have no explicit long-range electrostatics. PET-MAD's energies favour large dipoles more than r²SCAN's do, so it probably exaggerates differences between layers. The slab's free faces can set its gap. The melt's height is fixed by an assumed volume for each oxide, which the added thickness mostly repeats.", "note": "This is one small glass. Its step scatters from glass to glass by 0.6 to 1.2 V, depending on the layer, so only the mean of many is a prediction. A state's shares are as the DFT code divides it among the atoms, and another division would give other shares.", "zero_of_the_shifts": "The blank only adds HfO₂ to HfO₂, which should shift nothing, yet its vacuum step lies 0.26 ± 0.05 V from that of the stack with no layer, for an unknown cause. So the zero of these shifts is unsure by about that much, and those from the blank were mostly more negative than the measured ones.", "threshold_shift_of_all_cells_V": {"mean": 0.0, "standard_error": 0.072, "cells": 127, "mean_from_the_stack_with_no_layer": 0.265}, "r2SCAN": {"vacuum_step_hafnia_less_silica_eV": -2.105, "slab_gap_eV": 1.792, "highest_filled_state_shares": {"O": 0.95, "Si": 0.0, "Hf": 0.05, "Be": 0.0, "V": 0.0}, "lowest_empty_state_shares": {"O": 0.28, "Si": 0.0, "Hf": 0.03, "Be": 0.0, "V": 0.69}, "threshold_shift_V": 1.014, "largest_force_left_eV_per_angstrom": 0.093, "dopants": {"Be": {"effective_coordination_number": 3.34, "oxygen_bond_angstrom": 1.587, "share_of_its_oxygens_on_Si": 0.29, "share_of_its_oxygens_on_Hf": 0.43}, "V": {"effective_coordination_number": 3.86, "oxygen_bond_angstrom": 1.723, "share_of_its_oxygens_on_Si": 0.04, "share_of_its_oxygens_on_Hf": 0.84}}, "Si_O_Si_bridges": 46, "oxygens_on_one_Si": 4, "O_O_bonds": 0}, "structure_from_the_learned_potentials": {"cell_angstrom": [10.5, 10.5, 30.0], "elements": "O O O Si O O Si Si O O O O O O Si O O Si Si O O O Si O O Si Si Si Si O O O Si Si O O O O O O O O O Si O Si O O O O O O Si Si Si O Si O Si O Si O O Si O Si Si O O O O O O O Hf Hf O O O Hf O O O Hf O Hf Hf O O O O Hf O Hf O O Hf O Hf O Hf O O Hf O Hf O O O O O O Hf O O O O Hf Hf Hf O O O O O Hf O Hf O O O Hf Hf Hf O O Hf O Hf O O O O O O Be Be O V V V V O O O O O V O O O O V O O O O O O", "tags": "0101010001001100011110011111000000101000011100110011001110000000111100112121111221111222211111112111122221221222211122112221111212112112212211211111111111111111111111111", "positions_angstrom": [[1.491, 1.993, 9.032], [2.354, 4.29, 10.4], [9.067, 2.102, 5.527], [6.571, 0.88, 12.881], [9.126, 8.83, 7.684], [2.64, 6.104, 12.392], [10.117, 4.784, 8.408], [3.852, 3.66, 6.696], [1.049, 8.034, 7.751], [5.292, 8.348, 10.405], [8.272, 7.332, 5.684], [5.706, 0.946, 8.254], [7.553, 2.088, 9.984], [0.226, 10.17, 9.112], [5.2, 6.271, 7.31], [8.322, 10.027, 5.489], [3.523, 3.583, 8.256], [0.802, 0.852, 10.018], [2.29, 4.633, 11.998], [0.73, 4.295, 12.386], [7.951, 8.223, 11.506], [2.605, 4.09, 5.783], [10.39, 8.672, 8.687], [3.298, 1.041, 13.235], [9.463, 6.227, 12.016], [8.633, 2.149, 11.206], [6.63, 9.058, 11.022], [9.901, 4.738, 11.583], [1.323, 4.971, 6.158], [8.034, 4.657, 5.88], [4.728, 7.453, 6.304], [4.507, 6.543, 8.758], [7.152, 0.854, 9.005], [3.943, 8.838, 6.6], [2.611, 8.11, 10.36], [4.949, 4.838, 6.606], [10.127, 4.723, 9.982], [9.481, 3.463, 7.704], [6.614, 1.457, 5.808], [8.233, 0.871, 7.786], [0.058, 4.29, 5.418], [7.219, 10.005, 9.851], [9.171, 2.868, 16.124], [3.98, 7.959, 9.468], [1.112, 4.947, 7.786], [1.286, 8.006, 6.138], [10.091, 1.616, 10.775], [3.63, 2.065, 10.579], [4.82, 10.1, 6.173], [6.773, 6.34, 7.571], [8.735, 3.641, 11.832], [9.92, 7.641, 9.81], [9.26, 3.594, 6.087], [5.319, 1.043, 6.663], [2.74, 2.984, 9.53], [3.768, 2.293, 15.652], [3.932, 2.17, 12.175], [9.29, 6.03, 7.769], [9.034, 8.709, 6.06], [0.013, 8.662, 5.41], [8.076, 6.075, 6.687], [2.578, 8.879, 5.75], [1.52, 6.485, 5.661], [8.101, 0.973, 6.163], [6.134, 9.933, 12.309], [1.845, 8.984, 11.578], [9.503, 7.711, 11.368], [2.741, 8.738, 12.865], [3.565, 8.89, 8.179], [4.25, 2.17, 6.267], [5.529, 2.018, 12.377], [0.263, 8.58, 11.935], [6.858, 5.392, 23.883], [0.718, 5.382, 19.048], [4.146, 5.629, 23.983], [2.855, 8.677, 17.19], [6.942, 10.264, 17.102], [0.659, 8.944, 17.42], [8.454, 7.782, 16.023], [4.262, 1.726, 24.023], [8.17, 0.277, 24.025], [3.028, 10.218, 15.88], [2.876, 4.112, 18.069], [0.474, 8.869, 19.552], [1.14, 1.437, 15.138], [6.927, 7.319, 23.197], [1.364, 3.585, 22.414], [5.224, 7.342, 24.416], [10.444, 3.509, 24.002], [4.71, 9.762, 18.205], [6.671, 7.788, 18.02], [7.389, 3.818, 18.824], [10.412, 5.937, 16.135], [9.527, 1.399, 20.011], [8.314, 1.304, 21.579], [2.461, 6.287, 20.92], [9.52, 9.099, 23.818], [2.809, 6.584, 18.224], [9.126, 9.313, 17.198], [6.464, 3.504, 20.503], [5.935, 0.919, 18.605], [7.986, 8.077, 24.59], [8.273, 6.202, 22.052], [9.136, 5.129, 23.577], [5.653, 1.976, 22.59], [4.578, 3.84, 16.857], [2.676, 2.136, 22.941], [4.856, 5.416, 22.168], [9.426, 7.234, 18.462], [2.292, 5.042, 23.42], [2.941, 0.018, 24.182], [8.445, 9.033, 22.108], [6.348, 3.898, 22.435], [5.907, 0.16, 20.415], [3.129, 0.82, 20.397], [0.139, 7.383, 20.804], [10.219, 6.789, 24.063], [4.135, 8.956, 23.652], [1.79, 5.546, 16.723], [4.226, 9.42, 20.298], [4.593, 3.676, 24.498], [5.454, 0.037, 24.143], [7.981, 3.316, 23.481], [2.481, 8.952, 19.224], [1.062, 3.602, 16.371], [9.414, 5.855, 20.302], [7.878, 1.754, 18.736], [9.347, 1.821, 23.36], [9.238, 10.008, 19.064], [0.168, 0.371, 23.97], [9.182, 3.796, 19.776], [7.662, 1.459, 16.063], [6.79, 0.136, 22.517], [2.537, 2.205, 19.185], [6.401, 2.746, 17.054], [2.839, 7.369, 23.878], [1.649, 0.24, 22.449], [3.322, 4.949, 15.61], [1.256, 6.846, 22.671], [5.76, 8.79, 22.25], [0.214, 2.041, 21.759], [0.008, 5.095, 21.941], [0.798, 8.815, 22.786], [0.56, 0.012, 20.624], [3.306, 3.559, 12.716], [3.258, 7.326, 12.992], [5.796, 8.922, 17.273], [0.647, 1.803, 18.256], [6.025, 6.601, 19.015], [2.322, 5.411, 19.533], [9.018, 6.442, 16.931], [2.847, 1.104, 14.92], [4.587, 6.998, 13.839], [4.747, 8.045, 16.421], [7.419, 5.912, 19.755], [5.45, 5.044, 18.378], [9.418, 0.429, 16.185], [0.21, 2.218, 16.474], [4.952, 7.468, 19.977], [8.074, 1.196, 12.381], [3.124, 9.277, 21.931], [1.757, 0.061, 11.081], [4.407, 6.562, 15.403], [2.266, 3.688, 20.498], [2.485, 7.232, 15.799], [4.359, 2.137, 18.339], [8.041, 5.132, 17.279], [6.666, 0.98, 14.492], [5.612, 5.443, 15.814]]}, "structure_after_r2SCAN": {"cell_angstrom": [10.5, 10.5, 30.0], "elements": "O O O Si O O Si Si O O O O O O Si O O Si Si O O O Si O O Si Si Si Si O O O Si Si O O O O O O O O O Si O Si O O O O O O Si Si Si O Si O Si O Si O O Si O Si Si O O O O O O O Hf Hf O O O Hf O O O Hf O Hf Hf O O O O Hf O Hf O O Hf O Hf O Hf O O Hf O Hf O O O O O O Hf O O O O Hf Hf Hf O O O O O Hf O Hf O O O Hf Hf Hf O O Hf O Hf O O O O O O Be Be O V V V V O O O O O V O O O O V O O O O O O", "tags": "0101010001001100011110011111000000101000011100110011001110000000111100112121111221111222211111112111122221221222211122112221111212112112212211211111111111111111111111111", "positions_angstrom": [[1.491, 1.993, 9.032], [2.339, 4.278, 10.397], [9.067, 2.102, 5.527], [6.565, 0.882, 12.881], [9.126, 8.83, 7.684], [2.578, 6.096, 12.378], [10.117, 4.784, 8.408], [3.852, 3.66, 6.696], [1.049, 8.034, 7.751], [5.3, 8.346, 10.404], [8.272, 7.332, 5.684], [5.706, 0.946, 8.254], [7.542, 2.088, 9.988], [0.216, 10.171, 9.119], [5.2, 6.271, 7.31], [8.322, 10.027, 5.489], [3.523, 3.583, 8.256], [0.794, 0.856, 10.017], [2.257, 4.614, 11.988], [0.704, 4.264, 12.382], [7.955, 8.236, 11.522], [2.605, 4.09, 5.783], [10.39, 8.672, 8.687], [3.279, 1.03, 13.224], [9.464, 6.23, 12.02], [8.624, 2.156, 11.202], [6.633, 9.059, 11.015], [9.882, 4.738, 11.578], [1.323, 4.971, 6.158], [8.034, 4.657, 5.88], [4.728, 7.453, 6.304], [4.507, 6.543, 8.758], [7.152, 0.854, 9.005], [3.943, 8.838, 6.6], [2.622, 8.116, 10.368], [4.949, 4.838, 6.606], [10.12, 4.722, 9.984], [9.481, 3.463, 7.704], [6.614, 1.457, 5.808], [8.233, 0.871, 7.786], [0.058, 4.29, 5.418], [7.231, 10.006, 9.854], [9.181, 2.79, 16.226], [3.985, 7.96, 9.464], [1.112, 4.947, 7.786], [1.286, 8.006, 6.138], [10.086, 1.622, 10.782], [3.635, 2.067, 10.584], [4.82, 10.1, 6.173], [6.773, 6.34, 7.571], [8.71, 3.649, 11.826], [9.926, 7.648, 9.821], [9.26, 3.594, 6.087], [5.319, 1.043, 6.663], [2.74, 2.981, 9.523], [3.752, 2.209, 15.658], [3.92, 2.174, 12.18], [9.29, 6.03, 7.769], [9.034, 8.709, 6.06], [0.013, 8.662, 5.41], [8.076, 6.075, 6.687], [2.578, 8.879, 5.75], [1.52, 6.485, 5.661], [8.101, 0.973, 6.163], [6.125, 9.942, 12.295], [1.847, 8.988, 11.579], [9.506, 7.716, 11.374], [2.733, 8.728, 12.875], [3.565, 8.89, 8.179], [4.25, 2.17, 6.267], [5.514, 2.03, 12.416], [0.266, 8.582, 11.95], [6.85, 5.284, 23.893], [0.754, 5.296, 19.064], [4.138, 5.522, 23.993], [2.868, 8.599, 17.187], [6.966, 10.175, 17.096], [0.685, 8.854, 17.419], [8.501, 7.699, 16.006], [4.254, 1.619, 24.032], [8.162, 0.17, 24.035], [3.039, 10.135, 15.872], [2.915, 4.029, 18.094], [0.503, 8.754, 19.546], [1.144, 1.362, 15.16], [6.919, 7.212, 23.207], [1.356, 3.478, 22.424], [5.216, 7.234, 24.426], [10.436, 3.402, 24.012], [4.744, 9.669, 18.218], [6.689, 7.699, 17.977], [7.417, 3.721, 18.828], [10.43, 5.825, 16.153], [9.537, 1.257, 20.024], [8.32, 1.185, 21.593], [2.475, 6.214, 20.939], [9.512, 8.992, 23.828], [2.842, 6.488, 18.238], [9.152, 9.226, 17.18], [6.493, 3.429, 20.512], [5.944, 0.821, 18.62], [7.978, 7.97, 24.6], [8.265, 6.095, 22.062], [9.128, 5.021, 23.587], [5.645, 1.868, 22.6], [4.601, 3.752, 16.862], [2.668, 2.028, 22.951], [4.848, 5.309, 22.178], [9.45, 7.119, 18.443], [2.284, 4.934, 23.43], [2.932, -0.089, 24.192], [8.437, 8.925, 22.118], [6.34, 3.79, 22.445], [5.91, 0.067, 20.432], [3.146, 0.729, 20.375], [0.15, 7.281, 20.812], [10.211, 6.681, 24.073], [4.127, 8.848, 23.662], [1.802, 5.444, 16.756], [4.244, 9.311, 20.31], [4.585, 3.569, 24.507], [5.446, -0.071, 24.153], [7.973, 3.209, 23.491], [2.509, 8.842, 19.23], [1.094, 3.492, 16.441], [9.424, 5.755, 20.314], [7.887, 1.644, 18.772], [9.339, 1.714, 23.37], [9.26, 9.883, 19.059], [0.16, 0.264, 23.98], [9.206, 3.722, 19.777], [7.677, 1.373, 16.072], [6.782, 0.029, 22.527], [2.567, 2.133, 19.197], [6.423, 2.65, 17.064], [2.831, 7.262, 23.888], [1.641, 0.132, 22.459], [3.329, 4.858, 15.634], [1.248, 6.739, 22.681], [5.752, 8.683, 22.259], [0.212, 1.93, 21.765], [0.002, 4.988, 21.954], [0.79, 8.708, 22.796], [0.576, -0.116, 20.631], [3.282, 3.556, 12.716], [3.213, 7.301, 12.987], [5.814, 8.844, 17.262], [0.662, 1.688, 18.298], [6.059, 6.508, 18.983], [2.358, 5.327, 19.554], [9.021, 6.341, 16.915], [2.839, 1.028, 14.912], [4.542, 6.922, 13.833], [4.753, 7.978, 16.409], [7.444, 5.843, 19.747], [5.482, 4.938, 18.383], [9.446, 0.356, 16.197], [0.221, 2.116, 16.525], [4.981, 7.358, 19.952], [8.064, 1.208, 12.385], [3.129, 9.197, 21.934], [1.745, 0.066, 11.088], [4.384, 6.491, 15.402], [2.287, 3.604, 20.522], [2.494, 7.136, 15.818], [4.38, 2.046, 18.334], [8.022, 5.048, 17.279], [6.676, 0.938, 14.496], [5.599, 5.375, 15.813]]}, "run_times": ["melt and quench of 2 cells with the learned potential PET-MAD, 64 runs (169 atoms): 3,076 to 5,686 s each on 4 vCPUs (AMD EPYC, Intel Xeon).", "r²SCAN relaxation, 127 runs (169 atoms): 107 to 1,197 s each on 16 vCPUs (AMD EPYC, Intel Xeon).", "HSE06 single point, 4 runs (169 atoms): 589 to 665 s each on 16 vCPUs (AMD EPYC)."]}